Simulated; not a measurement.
{"formula": "Sr11Ir4O24", "space_group": "I4_1/a", "property": "magnetic moments under pressure", "method": {"name": "r²SCAN, from cells of slightly less and more volume with the shape and atoms relaxed, at 0 K", "program": "dft", "known_error": "In our tests of r²SCAN on three strongly magnetic metals, the net moment's fall with pressure was within 12% of the measured one in two of them, but three times too small in YFe₂, and in 29 crystals whose d ln m/d ln V was 1 or more, another meta-GGA found no magnetic order in half, and typically differed by a factor of two in the rest."}, "notes": ["The values leave out spin–orbit coupling.", "The remaining notes are on the crystal's structure and ground state.", "Without a U, r²SCAN can turn an insulating oxide or halide with moments into a metal.", "The magnetic orders were compared without spin–orbit coupling, which is strong on Ir, and can change which is lowest.", "r²SCAN can give a metal moments that are too large, or that the real one lacks, and can choose the wrong order."], "caution": "The crystal's structure or ground state is in some doubt; see the notes after the results.", "structure": {"origin_choice": 2, "cell": {"a": 11.691, "c": 16.074}, "sites": [["Sr", "4a", 0, 0.25, 0.125], ["Sr", "8e", 0, 0.25, 0.3622], ["Sr", "16f", 0.0261, 0.0383, 0.7182], ["Sr", "16f", 0.2058, 0.014, 0.1367], ["Ir", "8c", 0, 0, 0], ["Ir", "8d", 0, 0, 0.5], ["O", "16f", 0.0121, 0.4753, 0.1183], ["O", "16f", 0.0785, 0.4229, 0.5864], ["O", "16f", 0.0957, 0.1269, 0.4772], ["O", "16f", 0.1061, 0.4346, 0.4221], ["O", "16f", 0.1135, 0.1166, 0.998], ["O", "16f", 0.1207, 0.3856, 0.9815]], "relaxed_in": "r²SCAN", "starting_structure": "a guess, made by putting other elements into another crystal's structure, and relaxing or resizing it with learned potentials"}, "values": {"log_moment_slope_with_log_volume": 0.12, "hydrostatic_bulk_modulus_GPa": 100.0}, "ground_state": {"method": "r²SCAN", "program": "dft", "energy_above_hull_meV_per_atom": 0, "magnetic_order": "ferrimagnetic", "kind_of_order_is_decided_in_this_method": false}, "notes_on_the_results": {"notes": ["With 2% less and more volume (steps of 0.02 in ln V), and the shape and atoms relaxed, in the same magnetic order, the pressure changes by +2.12 and −1.88 GPa, which is a bulk modulus of 100 GPa. Each 1% of volume changes a by 0.27% and c by 0.46%.", "The integral of the spin density's size, which is 0.26 μB per atom, changes by −0.25% when squeezed and by +0.23% when stretched, so d ln m/d ln V is 0.12. The net moment changes by +0.023 and −0.054 μB per formula unit.", "The remaining notes are on the crystal's structure and ground state.", "The magnetic order is undecided, since the lowest states are too close to rank with confidence.", "In its magnetic order, a distortion shifts atoms by up to 0.02 Å, which is averaged out in the structure that is given."]}, "run_times": {"this_property": ["r²SCAN relaxation in a fixed cell, 9 runs (78 atoms, 90 k-points, spin-polarised): from 8.0 min (4 steps) to 11 min (5 steps) on 16 vCPUs (AMD EPYC), summing to 84 min."]}}